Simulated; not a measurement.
{"formula": "Au3Ge4", "space_group": "C2/m", "property": "relaxed structure and formation energy", "method": {"name": "r²SCAN", "program": "our DFT code", "known_error": "On alloys and other crystals with few anions or none in our tests, it missed measured formation enthalpies by 0.05 eV per atom and volumes by 1.5% on average. Its competing phases and elements may have used any of our builds. Put on one zero, their energies agreed within 0.13 meV per atom in nine of ten, but about one magnetic run in fifty ended in another state."}, "notes": ["A learned potential took the relaxation's first steps, and DFT finished it. No distortion of lower symmetry was looked for, except any that an order of spins or orbitals brings, so the crystal may be unstable against one.", "The values with spin–orbit coupling rest on a further run, with no atom moved. All the others leave it out. In our tests on six compounds, our DFT code and VASP differed by 0.01 eV per atom on average in the coupling's effect on the formation energy.", "The hull is built from a list of measured and predicted phases of these elements, in the same method. Most of those were relaxed by a learned potential and then loosely by DFT, which in a few left the potential's cell as it was.", "In our tests the cohesive energies of 22 transition metals missed by 0.4 eV per atom on average, and a compound carries its elements' errors in proportion.", "The states at the Fermi level are averaged over about 0.1 eV.", "A label such as Au1 counts that element's sites, in the structure's order.", "The formation energy is relative to fcc Au and diamond Ge.", "Our list of phases has no other structure of this formula, so none was compared."], "structure": {"cell": {"a": 7.831, "b": 3.956, "c": 9.823, "beta": 112.77}, "sites": [["Au", "2a", 0, 0, 0], ["Au", "4i", 0.0245, 0, 0.3083], ["Ge", "4i", 0.2371, 0, 0.597], ["Ge", "4i", 0.3635, 0, 0.1172]], "relaxed_in": "r²SCAN", "before_relaxation": {"source": "a calculated one from the Alexandria database", "space_group": "C2/m", "cell": {"a": 7.732, "b": 4.146, "c": 9.813, "beta": 111.48}, "sites": [["Au", "2a", 0, 0, 0], ["Au", "4i", 0.0477, 0, 0.3081], ["Ge", "4i", 0.228, 0, 0.6006], ["Ge", "4i", 0.3733, 0, 0.1207]]}}, "values": {"formation_energy_eV_per_atom": 0.133, "energy_above_hull_meV_per_atom": 133, "cohesive_energy_eV_per_atom": 3.55, "band_gap_eV": 0.0, "states_at_fermi_level_per_eV_per_atom": 0.32, "unenhanced_sommerfeld_coefficient_mJ_per_K2_per_mol_of_atoms": 0.76, "density_g_per_cm3": 10.43, "volume_Å3_per_atom": 20.04, "magnetic_order": "none", "formation_energy_with_spin_orbit_eV_per_atom": 0.114, "band_gap_with_spin_orbit_eV": 0.0, "states_at_fermi_level_with_spin_orbit_per_eV_per_atom": 0.32, "dimensions_of_bonding": 3, "is_polar": false, "nearest_neighbours_Å": {"Au–Ge": 2.56}, "neighbours": {"Au1": "6 Ge (2 at 2.63 and 4 at 2.71 Å) and 2 Au at 2.96 Å", "Au2": "6 Ge (1 at 2.56, 2 at 2.63 and 3 at 2.68 Å) and 1 Au at 2.96 Å", "Ge1": "4 Au (1 at 2.56, 2 at 2.63 and 1 at 2.68 Å) and 2 Ge at 2.81 Å", "Ge2": "5 Au (1 at 2.63, 2 at 2.68 and 2 at 2.71 Å) and 2 Ge at 3.03 Å"}, "lowest_mixture_of_other_formulas": [{"formula": "Ge", "share_of_atoms": 0.571}, {"formula": "Au", "share_of_atoms": 0.429}], "energy_above_that_mixture_meV_per_atom": 133}, "notes_on_the_results": {"notes": ["No lower state came from starting with parallel spins."]}, "run_times": {"relaxation_and_ground_state": ["The learned potential PET-MAD, first guess at the structure, which DFT may not use (7 atoms): 14 s on 4 vCPUs (AMD EPYC).", "Our DFT code, r²SCAN single point, 4 runs (7 atoms): from 8 s (72 k-points, spin-polarised) to 43 s (240 k-points, spin-polarised, light settings) on 4 vCPUs, summing to 77 s.", "Our DFT code, r²SCAN single point (7 atoms, 735 k-points): 9 s on 16 vCPUs (AMD EPYC).", "Our DFT code, r²SCAN relaxation, 2 runs (7 atoms): 16 s (288 k-points, 8 steps) and 23 s (735 k-points, 6 steps) on 16 vCPUs (AMD EPYC).", "Our DFT code, r²SCAN single point with band energies (7 atoms, 400 k-points, bands at 435 k-points): 11 s on 16 vCPUs (AMD EPYC).", "Our DFT code, r²SCAN single point with density of states (7 atoms, 144 k-points, 1,152-point k-mesh for the density of states): 9 s on 16 vCPUs (AMD EPYC).", "Our DFT code, r²SCAN+SOC single point with density of states (7 atoms, 144 k-points, 1,152-point k-mesh for the density of states): 32 s on 16 vCPUs (AMD EPYC).", "Together these used 33 vCPU-minutes."]}}